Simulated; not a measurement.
{"formula": "Sc6CuAu5", "space_group": "Cmmm", "property": "Mössbauer parameters", "of": {"nucleus": "197Au"}, "method": {"name": "r²SCAN", "program": "dft", "known_error": "Those of linear gold(I) were 11 to 38% too small, and those of square-planar gold(III) up to 1.9 mm/s off, most of all where the measured one is near zero."}, "notes": ["Spin–orbit coupling is left out, which can move the gradients at and beside Au. In our tests it moved some heavy elements' by next to nothing, and Bi's in Bi₂Se₃ by over half.", "The line was fitted to shifts from −1.47 to +2.45 mm/s, so one outside that range may be further off."], "caution": "Some of these results are doubtful; see the notes after them.", "structure": {"cell": {"a": 4.736, "b": 14.32, "c": 6.738}, "sites": [["Sc", "4k", 0, 0, 0.2506], ["Sc", "8n", 0, 0.335, 0.2454], ["Cu", "2b", 0.5, 0, 0], ["Au", "2c", 0.5, 0, 0.5], ["Au", "4i", 0, 0.155, 0], ["Au", "4j", 0, 0.1733, 0.5]], "relaxed_in": "r²SCAN", "starting_structure": "a calculated one from the Alexandria database"}, "values": {"sites": {"Au1": {"isomer_shift_mm_per_s": null, "quadrupole_splitting_mm_per_s": -1.29, "Vzz_1e21_V_per_m2": -12.2, "asymmetry": 0.01, "Vzz_axis": "along c"}, "Au2": {"isomer_shift_mm_per_s": null, "quadrupole_splitting_mm_per_s": -0.69, "Vzz_1e21_V_per_m2": -6.03, "asymmetry": 0.67, "Vzz_axis": "along a"}, "Au3": {"isomer_shift_mm_per_s": null, "quadrupole_splitting_mm_per_s": 0.16, "Vzz_1e21_V_per_m2": 1.51, "asymmetry": 0.04, "Vzz_axis": "along c"}}}, "ground_state": {"method": "r²SCAN", "program": "dft", "energy_above_hull_meV_per_atom": 3, "magnetic_order": "none"}, "notes_on_the_results": {"notes": ["The parameters are for atoms at rest. Velocities are for the γ ray of 77.3 keV. The splitting has the sign of eQVzz, for the ground level's tabulated quadrupole moment Q of +547 mb (Stone, IAEA, INDC(NDS)-0833, 2021). A site's number counts its element's sites in the structure's order.", "At Au1 the isomer shift comes out as +6.05 mm/s.", "At Au2 the isomer shift comes out as +6.17 mm/s.", "At Au3 the isomer shift comes out as +5.64 mm/s.", "At Au3, a coarser mesh of k-points changes the quadrupole splitting by 0.02 mm/s.", "By Löwdin's projections in the DFT code, Au1's d orbitals hold 9.59 electrons, and dxy + dx²−y² − (dxz + dyz)/2 − dz² is +0.01, with z along the axis of Vzz; Au2's d orbitals hold 9.58 electrons, and dxy + dx²−y² − (dxz + dyz)/2 − dz² is +0.01, with z along the axis of Vzz; Au3's d orbitals hold 9.60 electrons, and dxy + dx²−y² − (dxz + dyz)/2 − dz² is 0.00, with z along the axis of Vzz. These counts move charge from anions to cations, so they compare only between sites with like neighbours, and to about 0.03 electron. A positive imbalance makes Vzz more positive, but uneven p orbitals, which aren't counted, often outweigh it.", "The isomer shift is against a source in Pt, from the density at the nucleus by a straight line that is fitted to the measured shifts of 12 sites. It misses those by nearly a fifth of their range, so the shift isn't given as a value."]}, "run_times": {"this_property": ["r²SCAN single point with electric field gradients (12 atoms, 900 k-points): 2.5 min on 4 vCPUs (Intel Xeon).", "r²SCAN single point with electric field gradients on a coarser k-mesh as a check (12 atoms, 384 k-points): 63 s on 4 vCPUs (Intel Xeon).", "r²SCAN single point (12 atoms, 384 k-points): 64 s on 4 vCPUs (AMD EPYC).", "Together these used 19 vCPU-minutes."]}}